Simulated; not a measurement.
{"title": "N in place of Si, by its depth in H-covered Si(110)", "sort": "surface segregation", "process": "epitaxy on Si from the vapour, or its doping, pretreatment or contamination", "equation": "N (deep) + Si (shallow) → N (shallow) + Si (deep)", "surface": "H-covered Si(110): unreconstructed. Each dangling bond bears H.", "series": [{"series": "surface segregation, as the dopant changes (crystal: Si; face: (110); cover: H)", "what_changes": "the dopant", "here": "N"}, {"series": "surface segregation, as the face changes (dopant: N; crystal: Si; cover: H)", "what_changes": "the face", "here": "(110)"}, {"series": "surface segregation, as the crystal changes (dopant: N; face: (110); cover: H)", "what_changes": "the crystal", "here": "Si"}, {"series": "surface segregation, as the cover changes (dopant: N; crystal: Si; face: (110))", "what_changes": "the cover", "here": "H"}], "method": {"slab": "The slab has 9 atomic layers, and was built at the bulk's r²SCAN+rVV10 lattice constants. Its lowest layer is held, as is the underside's ending of H. The top's reconstruction and cover were chosen, and weren't tested against others. The dopant was relaxed from the lattice's sites, and from those with four neighbours in the lattice also with one bond stretched. No other form, such as an interstitial, was searched for. For this record DFT relaxed all but the 24 held atoms of the slab's 132 (Si₁₀₇NH₂₄), in a periodic cell of 11.53 by 10.87 Å at 90° (1.25 nm²) that is 30 Å high.", "dft": "Plane-wave PAW DFT in our DFT code, with a cutoff of 510 eV (around which the plane waves fade out), a 2×2 mesh of k-points shifted from Γ by 0.5 and 0.5 of a step, Gaussian smearing of 0.02 eV and a dipole correction. Each gas is one molecule in a box, at the same cutoff. Structures were converged on r²SCAN+rVV10's own forces, to 0.03 eV/Å unless a doubt says otherwise, by our optimiser, in which a learned potential only chooses the next point. Each energy is then a single point with a search for lower electronic states, magnetic ones included. The values in HSE06-D3(BJ), rev-vdW-DF2, RPBE and ωB97M-V are such single points on r²SCAN+rVV10's structures, and not those methods' own minima or saddles. RPBE has no dispersion term, so can put a state that dispersion binds, as it does a large adsorbed molecule, far too high.", "search": "Each slab was relaxed by DFT from the built lattice, with no search for rebuilt forms, so a lower form may exist.", "warnings": "The optimiser's points go through the program's interface for dynamics, which can warn of a trajectory's energy whenever the search jumps to an unrelated structure. A real change of electronic state at a given structure shows against its single point, and is then listed as a doubt."}, "known_errors": ["This sort of step missed our check against measurements. Against 6 measured segregation enthalpies on Si(001) and Ge(001), r²SCAN+rVV10 was off by 0.29 eV on average (53% of their mean size), and too low in 4. On the same structures the error was 0.30 eV (53%) in HSE06-D3(BJ), 0.26 eV (47%) in rev-vdW-DF2, 0.28 eV (51%) in RPBE. Of 9 differences over 0.3 eV between those cases, r²SCAN+rVV10 had the right sign in 8, and was off by 0.39 eV (72%) on average. The references are all one laboratory's, from growth that may not have reached equilibrium, and no compound was checked.", "On our structures, mostly of non-metals, VASP's single points repeated 133 of r²SCAN+rVV10's barriers to 0.008 eV on average (1% of their mean size), and 159 reaction energies to 0.012 eV (1%). A finer k-mesh moved such values by under 0.01 eV on average (under 1%), and by 0.17 eV at most.", "Segregation energies can depend more on the k-mesh than that average, where the dopant gives a carrier. A dopant can also give its carrier to the surface's own states, and its energy then needn't have levelled off by the deep reference's layer.", "Energies are electronic ones, extrapolated to no smearing, with no zero-point, thermal or entropy terms and no spin–orbit coupling. They hold for this slab and coverage, and the slab's size wasn't varied for this case."], "doubts": ["Some of these results are doubtful; see the notes after them."], "values": [{"quantity": "segregation energy to the top atomic layer", "definition": "The neutral slab's energy with the N atom there, less that with it in the sixth atomic layer, so it's negative where the shallower site is favoured. There is one N atom to 125 Å² of the face, so neither state is the dilute bulk's. In a covered site the N atom starts bonded to that site's H. A state whose carrier was spread out was also relaxed from the structure and moments of one in which it's trapped.", "eV": {"r²SCAN+rVV10": -1.16, "HSE06-D3(BJ)": -1.27, "rev-vdW-DF2": -1.08, "RPBE": -1.09}, "agreement": "The slab's 3 methods with dispersion agree on the sign, and span 0.19 eV, or 16% of r²SCAN+rVV10's value. RPBE, without dispersion, has the same sign as r²SCAN+rVV10."}, {"quantity": "segregation energy to the second atomic layer", "definition": "As for the value before, at this site.", "eV": {"r²SCAN+rVV10": -0.41, "HSE06-D3(BJ)": -0.43, "rev-vdW-DF2": -0.45, "RPBE": -0.32}, "agreement": "The slab's 3 methods with dispersion agree on the sign, and span 0.04 eV, or 10% of r²SCAN+rVV10's value. RPBE, without dispersion, has the same sign as r²SCAN+rVV10."}, {"quantity": "segregation energy to the third atomic layer", "definition": "As for the value before, at this site.", "eV": {"r²SCAN+rVV10": 0.01, "HSE06-D3(BJ)": 0.02, "rev-vdW-DF2": 0.04, "RPBE": 0.02}, "agreement": "The slab's 3 methods with dispersion agree on the sign, and span 0.03 eV."}, {"quantity": "segregation energy to the fourth atomic layer", "definition": "As for the value before, at this site.", "eV": {"r²SCAN+rVV10": -0.01, "HSE06-D3(BJ)": -0.01, "rev-vdW-DF2": 0.0, "RPBE": -0.01}, "agreement": "The slab's 3 methods with dispersion span 0.01 eV."}, {"quantity": "segregation energy to the top atomic layer, with that site's H gone to the gas as ½ H₂", "definition": "The energy of the slab with a bare N atom in its top layer and of half a H₂ molecule, less that of the wholly covered slab with the N atom in the sixth atomic layer.", "eV": {"r²SCAN+rVV10": -1.97, "HSE06-D3(BJ)": -2.07, "rev-vdW-DF2": -1.88, "RPBE": -1.97}, "agreement": "The slab's 3 methods with dispersion agree on the sign, and span 0.19 eV, or 10% of r²SCAN+rVV10's value. RPBE, without dispersion, has the same sign as r²SCAN+rVV10."}], "notes": ["HSE06-D3(BJ)'s values are less sure, since the program warned of the state “N in the top atomic layer” (gap may close)."], "states": {"about": "All of these are r²SCAN+rVV10's, unless a key names another method. An atom's number is its place in the cell, and a bonded neighbour is any atom within about 1.3 times the sum of the covalent radii, which at a saddle can be a mere contact. Bader's charges are left out where their basins were doubtful, and on a slab with covalent bonds between like atoms, where their signs can mislead. Löwdin's are on another scale, and are too positive by the electrons that their orbitals miss, as their mean shows. Atoms' moments are Hirshfeld's. A slab's gap and edges are those of the whole thin slab at its k-points, surface states and underside included, so they aren't the material's own. Those points omit Γ, so they can overstate even the slab's gap, and serve only to compare states. Where a molecule has no bound empty level, its LUMO is a state of its box. The dipole is the whole cell's, and is positive where its positive end is on top.", "each": [{"state": "N in the top atomic layer", "formula": "Si₁₀₇NH₂₄", "forms_relaxed_by_dft": 2, "bonded_neighbours_Å": {"N5": "H131 1.03, Si17 1.89, Si2 1.98, Si3 1.98"}, "loewdin_charges_e": {"N5": -0.78, "mean of all atoms": 0.04}, "moments_muB": {"cell": 1.0, "Si2": 0.14, "Si3": 0.14}, "gap_eV": {"r²SCAN+rVV10": 0.31, "HSE06-D3(BJ)": 0.46}, "band_edges_from_the_vacuum_eV": {"r²SCAN+rVV10": {"highest_filled": -3.77, "lowest_empty": -3.47}, "HSE06-D3(BJ)": {"highest_filled": -3.73, "lowest_empty": -3.27}}, "dipole_e_Å": 0.1, "positions_Å": "Si2 4.11 1.67 22.33; Si3 7.43 1.67 22.33; N5 5.76 2.71 22.08; Si17 5.76 3.96 20.65; H131 5.76 3.29 22.93"}, {"state": "N in the second atomic layer", "formula": "Si₁₀₇NH₂₄", "forms_relaxed_by_dft": 3, "bonded_neighbours_Å": {"N17": "Si5 1.87, Si29 1.94, Si21 2.06, Si20 2.06"}, "loewdin_charges_e": {"N17": -0.8, "mean of all atoms": 0.04}, "moments_muB": {"cell": 1.0, "Si20": 0.14, "Si21": 0.13}, "gap_eV": {"r²SCAN+rVV10": 0.31, "HSE06-D3(BJ)": 0.52}, "band_edges_from_the_vacuum_eV": {"r²SCAN+rVV10": {"highest_filled": -4.11, "lowest_empty": -3.8}, "HSE06-D3(BJ)": {"highest_filled": -4.1, "lowest_empty": -3.59}}, "dipole_e_Å": 0.01, "positions_Å": "Si5 5.77 3.05 21.97; N17 5.77 4.07 20.41; Si20 4.05 5.21 20.53; Si21 7.48 5.21 20.53; Si29 5.77 2.88 18.88"}, {"state": "N in the third atomic layer", "formula": "Si₁₀₇NH₂₄", "forms_relaxed_by_dft": 2, "bonded_neighbours_Å": {"N29": "Si41 1.83, Si27 1.85, Si26 1.85"}, "loewdin_charges_e": {"N29": -0.86, "mean of all atoms": 0.04}, "moments_muB": {"cell": 1.0, "Si17": 0.53}, "gap_eV": {"r²SCAN+rVV10": 1.08, "HSE06-D3(BJ)": 1.46}, "band_edges_from_the_vacuum_eV": {"r²SCAN+rVV10": {"highest_filled": -5.0, "lowest_empty": -3.92}, "HSE06-D3(BJ)": {"highest_filled": -5.18, "lowest_empty": -3.73}}, "dipole_e_Å": -0.01, "positions_Å": "Si26 4.17 1.57 18.57; Si27 7.36 1.57 18.57; N29 5.77 2.45 18.25; Si41 5.77 3.79 17.00"}, {"state": "N in the fourth atomic layer", "formula": "Si₁₀₇NH₂₄", "forms_relaxed_by_dft": 2, "bonded_neighbours_Å": {"N41": "Si53 1.84, Si45 1.85, Si44 1.85"}, "loewdin_charges_e": {"N41": -0.86, "mean of all atoms": 0.04}, "moments_muB": {"cell": 1.0, "Si29": 0.48}, "gap_eV": {"r²SCAN+rVV10": 0.93, "HSE06-D3(BJ)": 1.26}, "band_edges_from_the_vacuum_eV": {"r²SCAN+rVV10": {"highest_filled": -4.88, "lowest_empty": -3.95}, "HSE06-D3(BJ)": {"highest_filled": -5.04, "lowest_empty": -3.77}}, "dipole_e_Å": -0.01, "positions_Å": "N41 5.77 4.35 16.34; Si44 4.17 5.23 16.66; Si45 7.36 5.23 16.66; Si53 5.77 3.00 15.08"}, {"state": "N in the sixth atomic layer", "formula": "Si₁₀₇NH₂₄", "forms_relaxed_by_dft": 2, "bonded_neighbours_Å": {"N65": "Si77 1.84, Si68 1.85, Si69 1.85"}, "loewdin_charges_e": {"N65": -0.86, "mean of all atoms": 0.04}, "moments_muB": {"cell": 1.0, "Si53": 0.46}, "gap_eV": {"r²SCAN+rVV10": 0.85, "HSE06-D3(BJ)": 1.18}, "band_edges_from_the_vacuum_eV": {"r²SCAN+rVV10": {"highest_filled": -4.83, "lowest_empty": -3.97}, "HSE06-D3(BJ)": {"highest_filled": -4.98, "lowest_empty": -3.8}}, "dipole_e_Å": 0.0, "positions_Å": "N65 5.77 4.35 12.48; Si68 4.17 5.23 12.82; Si69 7.36 5.23 12.82; Si77 5.77 3.00 11.23"}, {"state": "N in the top atomic layer, without that site's H", "formula": "Si₁₀₇NH₂₃", "forms_relaxed_by_dft": 1, "bonded_neighbours_Å": {"N5": "Si17 1.79, Si2 1.82, Si3 1.82"}, "loewdin_charges_e": {"N5": -0.9, "mean of all atoms": 0.04}, "gap_eV": {"r²SCAN+rVV10": 1.46, "HSE06-D3(BJ)": 1.88}, "band_edges_from_the_vacuum_eV": {"r²SCAN+rVV10": {"highest_filled": -4.98, "lowest_empty": -3.52}, "HSE06-D3(BJ)": {"highest_filled": -5.2, "lowest_empty": -3.32}}, "dipole_e_Å": 0.02, "positions_Å": "Si2 4.25 1.68 22.35; Si3 7.28 1.68 22.35; N5 5.77 2.60 21.98; Si17 5.77 3.88 20.72"}, {"state": "H₂ in the gas", "formula": "H₂", "bonded_neighbours_Å": {"H1": "H2 0.74"}, "loewdin_charges_e": {"H1": 0.04, "mean of all atoms": 0.04}, "homo_lumo_gap_eV": {"r²SCAN+rVV10": 10.91, "HSE06-D3(BJ)": 11.48}}]}, "notes_on_the_results": {"doubts": ["The slab is bonded otherwise in the state “N in the top atomic layer” than in “N in the sixth atomic layer” (Si53–Si65 formed), so the energy between them includes that rebuilding.", "The slab is bonded otherwise in the state “N in the second atomic layer” than in “N in the sixth atomic layer” (Si53–Si65 formed), so the energy between them includes that rebuilding.", "The slab is bonded otherwise in the state “N in the third atomic layer” than in “N in the sixth atomic layer” (Si53–Si65 formed, and Si17–N29 parted), so the energy between them includes that rebuilding.", "The slab is bonded otherwise in the state “N in the fourth atomic layer” than in “N in the sixth atomic layer” (Si53–Si65 formed, and Si29–N41 parted), so the energy between them includes that rebuilding."]}, "run_times": ["r²SCAN+rVV10 relaxation in our DFT code, with the learned potential PET-MAD choosing the steps, 12 runs (131 to 132 atoms): 226 to 1,706 s each on 16 vCPUs (AMD EPYC, Intel Xeon).", "r²SCAN+rVV10 single point in our DFT code, with a search for lower electronic states, 12 runs (131 to 132 atoms): 124 to 628 s each on 16 vCPUs (AMD EPYC, Intel Xeon).", "r²SCAN+rVV10 relaxation of a molecule in our DFT code, with the learned potential PET-MAD choosing the steps (2 atoms): 15 s on 8 vCPUs (AMD EPYC).", "r²SCAN+rVV10 single point of a molecule in our DFT code, with a search for lower electronic states (2 atoms): 18 s on 8 vCPUs (AMD EPYC).", "rev-vdW-DF2 single point in our DFT code, with a search for lower electronic states, 6 runs (131 to 132 atoms): 88 to 187 s each on 16 vCPUs (AMD EPYC, Intel Xeon).", "RPBE single point in our DFT code, with a search for lower electronic states, 6 runs (131 to 132 atoms): 55 to 146 s each on 16 vCPUs (AMD EPYC, Intel Xeon).", "HSE06-D3(BJ) single point in our DFT code, with a search for lower electronic states, 6 runs (131 to 132 atoms): 18 to 23 s each on one H100.", "ωB97M-V single point in our DFT code, with a search for lower electronic states (131 atoms): 48 s on one H100.", "rev-vdW-DF2 single point of a molecule in our DFT code, with a search for lower electronic states (2 atoms): 9 s on 8 vCPUs (AMD EPYC).", "RPBE single point of a molecule in our DFT code, with a search for lower electronic states (2 atoms): 6 s on 8 vCPUs (AMD EPYC).", "HSE06-D3(BJ) single point of a molecule in our DFT code, with a search for lower electronic states (2 atoms): 9 s on 8 vCPUs (AMD EPYC).", "ωB97M-V single point of a molecule in our DFT code, with a search for lower electronic states (2 atoms): 22 s on 8 vCPUs (AMD EPYC)."]}